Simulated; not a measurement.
{"formula": "Zn2Si2AsP3", "space_group": "C2", "property": "point defect", "of": {"defect": "Si on Zn's site"}, "method": {"name": "r²SCAN supercell at one k-point, searched from several starting structures in PBEsol, corrected for its size, and set against HSE06's band edges", "program": "VASP 6.6.1, with our DFT code for the band edges and the permittivity, and pydefect 0.10.1 for the correction", "known_error": "This sort of defect wasn't checked systematically, but donors' levels deeper than 0.1 eV were 0.4 eV from measured ones on average, and anion vacancies' 0.6 eV; formation energies were 0.5 eV off for Schottky and Frenkel pairs, nearly all in halides, and a like calculation of neutral oxygen vacancies was 0.8 eV off."}, "notes": ["Charges from +2 to −2 were calculated, in a supercell of 48 atoms whose images lie 10.1 Å apart. There, at one k-point, VASP relaxed 18 defect structures with PBEsol, and then, with r²SCAN, the best at each charge that the defect held. A relaxation stops, often at its first step in the second functional, once it is predicted to gain under 4 meV more in the first or 8 meV in the second, and that gain is counted. One that runs out of steps may have up to 50 meV left. The size correction (after Kumagai and Oba) uses a static permittivity of 11.5 to 11.6 by axis.", "The remaining notes are on the crystal's structure and ground state.", "The gap in r²SCAN is typically 20 to 30% too narrow, by our tests."], "caution": "Some of these results are doubtful; see the notes after them.", "values": {"host_band_gap_eV": 1.9, "stable_charges": [2, 1, 0], "transition_levels": [{"charges": "+2/+1", "above_valence_band_eV": 1.25, "below_conduction_band_eV": 0.64}, {"charges": "+1/0", "above_valence_band_eV": 1.67, "below_conduction_band_eV": 0.23}], "formation_energy_with_fermi_level_at_valence_band_top_eV": {"+2": -0.68, "+1": 0.57, "0": 2.25, "-1": 4.49, "-2": 6.96}, "formation_energy_with_fermi_level_in_mid_gap_eV": 1.22, "growth_for_these_energies": {"favours_the_defect": "most", "chemical_potentials_from_elements_at_0_K_eV": {"Si": 0.0, "Zn": -0.62}, "in_equilibrium_with": ["solid ZnSiP₂ from the Materials Project", "solid SiAs (structure by analogy)"]}, "opposite_growth": {"chemical_potentials_from_elements_at_0_K_eV": {"Si": -0.45, "Zn": -0.22}, "in_equilibrium_with": ["solid ZnSiP₂ from the Materials Project", "solid Zn₃As₂ from the Materials Project", "solid ZnAs₂ from the Materials Project"], "adds_to_formation_energy_eV": 0.85}, "unpaired_electrons": {"+2": 0, "+1": 1, "0": 0}, "capture_of_a_carrier": {"charge_before": 1, "captures": "hole", "zero_phonon_line_eV": 1.26, "relaxation_energy_eV": 0.3, "mean_phonon_energy_meV": 37, "huang_rhys_factor": 8.2, "classical_barrier_to_nonradiative_capture_eV": 0.76, "emission_peak_if_radiative_eV": 0.96, "emission_width_at_300_K_eV": 0.32}}, "structure": {"cell": {"a": 11.867, "b": 5.424, "c": 5.443, "beta": 116.99}, "sites": [["Zn", "4c", 0.1287, 0, 0.8704], ["Si", "4c", 0.1269, 0.5136, 0.3824], ["As", "2a", 0, 0.2698, 0], ["P", "2b", 0, 0.7427, 0.5], ["P", "4c", 0.2499, 0.7595, 0.268]], "relaxed_in": "r²SCAN", "starting_structure": "a calculated one from the Materials Project"}, "ground_state": {"method": "r²SCAN", "program": "our DFT code", "energy_above_hull_meV_per_atom": 4, "magnetic_order": "none"}, "notes_on_the_results": {"notes": ["Aligned by the mean electrostatic potential, HSE06's valence-band top lies 0.30 eV below r²SCAN's, and its conduction-band bottom 0.10 eV above r²SCAN's, whose gap is 1.50 eV with the supercell's settings. Unless it is said below, a deep level stays put while those edges move, so its depth changes by that edge's shift.", "No negative state was found to be stable in the gap (though the crossing (0/−1) lies only 0.34 eV inside the conduction band).", "At a charge of +2, it has 3 P at 2.31 Å and 1 As at 2.39 Å, where Zn had 3 P at 2.37 Å and 1 As at 2.44 Å. At a charge of +1, with one unpaired electron and 54% of the atoms' spin on one Si and two P, it has 3 P at 2.32 Å and 1 As at 2.42 Å, where Zn had 3 P at 2.37 Å and 1 As at 2.44 Å. At a charge of 0, it has 3 P at 2.28 to 2.33 Å, where Zn had 3 P at 2.37 Å and 1 As at 2.44 Å, and lies 1.1 Å off the site.", "These energies put the crystal 4 meV per atom above its competing phases, which is within the functional's error, so the chemical potentials are those at which those phases coexist.", "At a charge of +1 the defect can capture a hole from the valence-band top, which frees 1.26 eV. The atoms then move, by 2.3 amu^½ Å in mass-weighted distance, and give 0.30 eV to phonons, so the emission peaks at 0.96 eV. Of that relaxation, 0.02 eV is the correction for the cell's size, mostly for the ions' polarisation beyond it. The motion and its forces are only those within the cell. By the forces that set off that motion, the phonons' mean energy is 37 meV, and so the Huang–Rhys factor is 8.2. That makes the band 0.25 eV wide at half its height in the cold, and 0.32 eV at 300 K. The two states' parabolas cross 0.76 eV up, which is the classical barrier to capture without light. Any error in HSE06's gap passes into these energies. Stiff modes rule the phonons' mean energy, so the Huang–Rhys factor is a lower bound. In our tests in GaN, this method's emission peaks were 0.15 to 0.9 eV too low.", "With the Fermi level less than 0.34 eV above the valence-band top its energy is below zero, so it would form until it had pushed the Fermi level back.", "At a charge of −1 and −2, where it isn't stable, the last carriers may be the band's own, which only so small a cell holds near the defect. Only the nearest neighbours are listed, so longer bonds may be left out."]}, "run_times": {"this_property": ["Our DFT code, r²SCAN single point (8 atoms, 60 k-points): 5 s on 4 vCPUs (Intel Xeon).", "Our DFT code, HSE06 single point with band energies (8 atoms, 5×5×5 k-mesh, bands at 3 k-points): 59 s on 16 vCPUs (Intel Xeon).", "Our DFT code, r²SCAN single point with band energies (8 atoms, 128 k-points, bands at 4 k-points): 8 s on 4 vCPUs (Intel Xeon).", "Our DFT code, r²SCAN DFPT Γ-point phonons, permittivity and Born charges with their ground state (8 atoms, 128 k-points, 320-point k-mesh for the field's response in a reduced basis): 3.0 min on 16 vCPUs (Intel Xeon).", "pydefect, finite-size charge corrections, 19 runs: 1 to 3 s each on 4 vCPUs, summing to 39 s.", "Its runs, timed or not, include those on the perfect crystal, and any on an element, but not those behind its hull of competing phases."]}}